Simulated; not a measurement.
{"formula": "MgHgSn2As4", "space_group": "I-4", "property": "point defect", "of": {"defect": "As vacancy"}, "method": {"name": "DD-RSH-CAM supercell at one k-point, with the atoms held where r²SCAN+rVV10 left them after a search in PBEsol, and corrected for its size", "program": "VASP 6.6.1, with our DFT code for the band gap and the permittivities, our DFT code for the step to the valence-band top, and pydefect 0.10.1 for the correction", "known_error": "Seven anion vacancies' levels were 0.2 eV from measured ones on average. Any check of this hybrid's levels against measurement, here or in the notes, used r²SCAN's step from the supercell's highest filled level to the valence-band top. None was repeated with the hybrid's own step, which is used here. That step is calculated in our DFT code, and is taken to be the same in VASP."}, "notes": ["Those differ slightly, which adds to the error of any difference between the runs, and can by itself fail a check.", "Charges from +3 to −1 were calculated, in a supercell of 48 atoms whose images lie 11.3 Å apart. There, at one mean-value k-point, away from Γ, VASP relaxed twelve defect structures with PBEsol, and then, with r²SCAN+rVV10, the best at each charge that the defect held. A relaxation stops, often at its first step in the second functional, once it is predicted to gain under 4 meV more in the first or 8 meV in the second, and that gain is counted. One that runs out of steps may have up to 50 meV left. The size correction (after Kumagai and Oba) uses a static permittivity of 15.8 to 17.1 by axis, from our DFT code's perturbation theory with r²SCAN. That functional gives this crystal a direct gap of only 0.19 eV, so the permittivity is a rough one, from a coarse k-mesh that avoids the points of high symmetry.", "The remaining notes are on the crystal's structure and ground state.", "The ground state's two gaps alone don't show whether spin–orbit coupling has inverted the bands."], "caution": "The crystal's structure or ground state is in some doubt; see the notes after the results.", "structure": {"cell": {"a": 6.095, "c": 11.921}, "sites": [["Mg", "2a", 0, 0, 0], ["Hg", "2c", 0, 0.5, 0.25], ["Sn", "2b", 0, 0, 0.5], ["Sn", "2d", 0, 0.5, 0.75], ["As", "8g", 0.2467, 0.2518, 0.8766]], "relaxed_in": "r²SCAN+rVV10", "starting_structure": "a calculated one from the Open Quantum Materials Database"}, "values": {"host_band_gap_eV": 0.51, "stable_charges": [1, 0], "transition_levels": [{"charges": "+1/0", "above_valence_band_eV": 0.32, "below_conduction_band_eV": 0.18}]}, "ground_state": {"method": "r²SCAN+rVV10", "program": "our DFT code", "energy_above_hull_meV_per_atom": 13, "magnetic_order": "none"}, "notes_on_the_results": {"notes": ["VASP then ran DD-RSH-CAM on three of the defect's structures and on the perfect cell, with the atoms held. Those are the states that were stable in r²SCAN or might become so, and the hybrid hasn't tested any other charge. The valence-band top is the perfect cell's highest level, moved by DD-RSH-CAM's own step from its k-point to the true top, and the gap of 0.5 eV is DD-RSH-CAM's by our DFT code. These values leave out spin–orbit coupling, which narrows the ground state's gap by 0.09 eV. The step from the perfect cell's highest filled level to the valence-band top is 0.22 eV, by two DD-RSH-CAM runs in our DFT code on r²SCAN+rVV10's structures: the perfect supercell at its one k-point, and the crystal's own cell on a k-mesh. Having only one k-point shifts that level, usually downwards through the exact exchange, and counting the step from it cancels that error. DD-RSH-CAM's share of exact exchange falls from 100% at short range to 7% at long range, which is the inverse of the crystal's electronic permittivity, and is half way between at 0.4 Å.", "As the Fermi level rises through the gap, the defect's charge goes from +1 to 0. (+1/0) lies 0.32 eV above the valence-band top and 0.18 eV below the conduction-band bottom. No negative state was found to be stable in the gap (though the crossing (0/−1) lies only 0.03 eV inside the conduction band).", "Counting from the valence-band top, the study from r²SCAN+rVV10's energies, in HSE06's gap of 0.5 eV, has (0/−1) at 0.45 eV. That puts (0/−1) 0.01 eV below HSE06's conduction-band bottom.", "At a charge of +1, its nearest Mg (at first 2.60 Å away) moves about 0.2 Å outwards, its 2 nearest Sn (at first 2.61 Å away) move about 0.35 Å inwards, and its nearest Hg (at first 2.65 Å away) moves about 0.5 Å outwards. At a charge of 0, with one unpaired electron and 60% of the atoms' spin on two Sn and two As, its nearest Mg (at first 2.60 Å away) moves by under 0.05 Å on average, its 2 nearest Sn (at first 2.61 Å away) move about 0.4 Å inwards, and its nearest Hg (at first 2.65 Å away) moves about 0.45 Å outwards.", "The remaining notes are on the crystal's structure and ground state.", "In r²SCAN+rVV10, a gap as narrow as this crystal's is often half the real one, or less."]}, "run_times": {"this_property": ["Our DFT code, r²SCAN DFPT permittivity and Born charges with their ground state (8 atoms, 200 k-points, 8×8×8 k-mesh for the density and further k-points of its own for the field's response): 3.6 min on 16 vCPUs (Intel Xeon).", "Our DFT code, RPA@r²SCAN dielectric matrix at one q-point with its ground state (8 atoms, 4 k-points, 924 empty bands, 150 eV screening cutoff): 23 s on 16 vCPUs (AMD EPYC).", "Our DFT code, DD-RSH-CAM single point (8 atoms, 75 k-points): 67 s on 16 vCPUs (AMD EPYC).", "Our DFT code, DD-RSH-CAM's screened stand-in single point with band energies (8 atoms, 75 k-points, bands at 3 k-points): 97 s on 16 vCPUs (AMD EPYC).", "Our DFT code, r²SCAN single point, 2 runs (8 atoms): 10 s (4×4×4 k-mesh) and 21 s (200 k-points) on 4 vCPUs (Intel Xeon Platinum 8259CL).", "Our DFT code, r²SCAN single point with band energies, 3 runs (8 atoms, 5×5×5 k-mesh): from 15 s (bands at 3 k-points) to 30 s (bands at 97 k-points) on 4 vCPUs (Intel Xeon), summing to 62 s.", "Our DFT code, HSE06 single point (8 atoms, 75 k-points): 71 s on 16 vCPUs (AMD EPYC).", "Our DFT code, HSE06 single point with band energies (8 atoms, 75 k-points, bands at 3 k-points): 2.0 min on 16 vCPUs (AMD EPYC).", "Our DFT code, r²SCAN single point with band energies (8 atoms, 75 k-points, bands at 4 k-points): 12 s on 4 vCPUs (AMD EPYC).", "Our DFT code, r²SCAN DFPT permittivity and Born charges with their ground state (8 atoms, 4×4×4 k-mesh): 3.4 min on 16 vCPUs (AMD EPYC).", "Our DFT code, r²SCAN DFPT Γ-point phonons with their ground state (8 atoms, 4×4×4 k-mesh): 11 min on 16 vCPUs (AMD EPYC).", "pydefect, finite-size charge corrections, 13 runs: 2 to 4 s each on 4 vCPUs, summing to 33 s.", "Our DFT code, DD-RSH-CAM single point of the perfect supercell for the step to the valence-band top (48 atoms, 1 k-point): 59 s on 16 vCPUs (Intel Xeon).", "Our DFT code, DD-RSH-CAM single point with band edges for the step to the valence-band top (8 atoms, 125 k-points): 74 s on 16 vCPUs (Intel Xeon).", "Its runs, timed or not, include those on the perfect crystal, and the semilocal search for the defect's structures."]}}